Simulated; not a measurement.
{"material": "P6₃mc AlN(11-20) on Fm-3m Ni(110)", "what": "A dielectric film's permittivity, and the inverse capacitance of its ideal interface, calculated in r²SCAN+rVV10", "check_against_measurements": "The interface capacitance from this method failed its check against measurements, so it is only an ideal, abrupt interface's and shouldn't be taken for a real device's. On six measured capacitors it did worse than guessing, being about 60 m²/F too low for two of amorphous Al₂O₃, for which sapphire stood in, and from 7 too low to 9 too high for the others. The permittivities were far better than guessing, but also missed the bars that were set beforehand: the static one through a few crystals with soft modes, and the electronic one narrowly.", "cell": {"method": "Both lattices are from r²SCAN+rVV10 in VASP, and the electrode is strained to fit the film. This is the pair's smallest fit, whose faces needn't be those that would grow. The learned potential PET-MAD, with D3's dispersion, relaxed 32 placings and chose the endings and how the two lie. The potential has no spin, so it held the electrode rigid, with stand-ins for any Fe or Co. r²SCAN+rVV10 in our DFT code then relaxed the stack to 0.01 eV/Å, within any symmetry that it nearly had, and with the electrode's last 3 Å held where that potential left it. In DFT the electrode started as a ferromagnet. It wasn't searched for unstable modes, and nothing tests whether the two would react.", "film": {"bulk_lattice_lengths_A": [3.102, 3.102, 4.972], "atoms": 112, "thickness_between_outer_atoms_A": 20.1, "plane_at_the_interface_before_relaxing": "4 Al and 4 N"}, "electrode": {"bulk_lattice_lengths_A": [3.469, 3.469, 3.469], "atoms": 48, "thickness_between_outer_atoms_A": 8.5, "plane_at_the_interface_before_relaxing": "6 Ni", "strain_in_the_plane": "+3.2% and +1.3%"}, "shortest_distance_across": "1.95 Å, from the electrode's Ni to the film's N"}, "definitions": "The permittivity is along the film's normal. For a film of thickness t, 1/C per area is t/(ε ε₀) plus this one interface's inverse capacitance, and a capacitor's other interface adds its own. t counts from where the film would begin if all its atoms had the density of its middle, and each Å by which that plane is moved into the film adds 11.29/ε m²/F. A negative value only means that the film acts thinner than t. The added oxide thickness is the same quantity in Å of SiO₂. The electrode's imperfect screening is included. A small part of that, the Fermi level's rise within its bands, was worked out from its levels outside the program. Here t counts from 0.89 Å above the electrode's highest atom. Our DFT code's own output counts t from the input's dielectric_boundary, midway between the two sides, and lacks that small part, so it prints another value.", "with_relaxed_ions": {"method": "r²SCAN+rVV10, on 5×3 k-points with 0.15 eV of Gaussian smearing. A charged sheet over the film draws in 3×10¹² electrons per cm², and the values come from a straight line through the potential's change in the film. The ions relax in its field, at 0 K, with the film free along its normal and in shear but clamped in its plane. Constant forces cancel those that the first relaxation left.", "program": "Our DFT code (PAW, 500 eV)", "known_error": "The permittivity was a median of 4% from measurements at room temperature, on 39 crystals, but four of the five measured above 30 came out 18 to 110% too high. The inverse capacitance failed its check, and in trials on about 40 stacks a thicker film, a tighter relaxation or an electrode's finer k-mesh moved it by up to 0.8 m²/F, but for one that then fell into another structure.", "moment_of_the_cell_bohr_magnetons": 35.8, "errors_from_the_lines_bend_and_any_leak_alone": {"permittivity": 0.04, "inverse_capacitance_m2_per_F": 0.07}, "static_permittivity": 7.86, "inverse_interface_capacitance_m2_per_F": -0.9, "added_oxide_thickness_A": -0.3}, "with_frozen_ions": {"method": "r²SCAN+rVV10, on 5×3 k-points with 0.15 eV of Gaussian smearing. A charged sheet over the film draws in 3×10¹² electrons per cm², and the values come from a straight line through the potential's change in the film. The ions are frozen.", "program": "Our DFT code (PAW, 500 eV)", "known_error": "The permittivity was 5% too high on average, against 36 measured crystals. This inverse capacitance wasn't compared with measurements. A k-mesh twice as fine moved it by up to 0.3 m²/F on ten electrodes. VASP repeated it within 0.5 on five of the six stacks that had a value in both codes.", "moment_of_the_cell_bohr_magnetons": 35.8, "errors_from_the_lines_bend_and_any_leak_alone": {"permittivity": 0.02, "inverse_capacitance_m2_per_F": 0.1}, "electronic_permittivity": 4.2, "inverse_interface_capacitance_m2_per_F": -1.3, "added_oxide_thickness_A": -0.5}, "bulk_crystal": {"method": "The dielectric response of the film's bulk crystal in r²SCAN+rVV10, along the film's normal, at 0 K and in a fixed cell", "program": "our DFT code", "known_error": "Against measurements, the electronic value was 5% too high on average (41 crystals). The static one was a median of 5% off (43), but up to 60% too high where a mode is soft, and over three times too high in rutile.", "pressure_at_this_lattice_GPa": 0.3, "static_permittivity": 7.74, "electronic_permittivity": 4.19}, "structure": {"about": "As relaxed above. The first 112 atoms are the film's.", "cell_in_the_plane_A": [[4.972, 0.0], [0.0, 10.744]], "symbols": "Al Al N N Al Al N N Al Al N N Al Al N N Al Al N N Al Al N N Al Al N N Al Al N N Al Al N N Al Al N N Al Al N N Al Al N N Al Al N N Al Al N N Al Al N N Al Al N N Al Al N N Al Al N N Al Al N N Al Al N N Al Al N N Al Al N N Al Al N N Al Al N N Al Al N N Al Al N N Al Al N N Al Al N N Ni Ni Ni Ni Ni Ni Ni Ni Ni Ni Ni Ni Ni Ni Ni Ni Ni Ni Ni Ni Ni Ni Ni Ni Ni Ni Ni Ni Ni Ni Ni Ni Ni Ni Ni Ni Ni Ni Ni Ni Ni Ni Ni Ni Ni Ni Ni Ni", "positions_A": "5.02 0.74 36.17; 2.53 4.63 36.17; 3.25 0.90 36.34; 0.77 4.48 36.34; 0.15 3.57 34.85; 2.64 1.80 34.85; 3.23 3.58 34.81; 0.74 1.79 34.81; 5.11 0.89 33.24; 2.63 4.48 33.24; 3.21 0.91 33.26; 0.73 4.47 33.26; 5.11 3.58 31.70; 2.63 1.79 31.70; 3.22 3.58 31.70; 0.73 1.79 31.70; 5.11 0.90 30.15; 2.63 4.48 30.15; 3.21 0.90 30.15; 0.73 4.48 30.15; 5.11 3.58 28.59; 2.63 1.79 28.59; 3.21 3.58 28.59; 0.73 1.79 28.59; 5.11 0.90 27.04; 2.63 4.48 27.04; 3.21 0.90 27.04; 0.73 4.48 27.04; 5.11 3.58 25.49; 2.63 1.79 25.49; 3.21 3.58 25.49; 0.73 1.79 25.49; 5.11 0.90 23.94; 2.63 4.48 23.94; 3.21 0.90 23.94; 0.73 4.48 23.94; 5.11 3.58 22.39; 2.63 1.79 22.39; 3.21 3.58 22.39; 0.73 1.79 22.39; 5.11 0.90 20.84; 2.63 4.48 20.84; 3.21 0.89 20.83; 0.73 4.48 20.83; 5.11 3.58 19.29; 2.62 1.79 19.29; 3.21 3.58 19.29; 0.73 1.80 19.29; 5.11 0.90 17.74; 2.62 4.48 17.74; 3.23 0.90 17.73; 0.74 4.47 17.73; 5.11 3.51 16.22; 2.62 1.87 16.22; 3.26 3.60 16.24; 0.77 1.77 16.24; 5.02 6.11 36.17; 2.53 10.01 36.17; 3.25 6.27 36.34; 0.77 9.85 36.34; 0.15 8.94 34.85; 2.64 7.18 34.85; 3.23 8.96 34.81; 0.74 7.16 34.81; 5.11 6.26 33.24; 2.63 9.85 33.24; 3.21 6.28 33.26; 0.73 9.84 33.26; 5.11 8.95 31.70; 2.63 7.16 31.70; 3.22 8.96 31.70; 0.73 7.16 31.70; 5.11 6.27 30.14; 2.63 9.85 30.14; 3.21 6.27 30.15; 0.73 9.85 30.15; 5.11 8.95 28.59; 2.63 7.16 28.59; 3.21 8.96 28.59; 0.73 7.16 28.59; 5.11 6.27 27.04; 2.63 9.85 27.04; 3.21 6.27 27.04; 0.73 9.85 27.04; 5.11 8.95 25.49; 2.63 7.16 25.49; 3.21 8.95 25.49; 0.73 7.16 25.49; 5.11 6.27 23.94; 2.63 9.85 23.94; 3.21 6.27 23.94; 0.73 9.85 23.94; 5.11 8.95 22.38; 2.63 7.16 22.38; 3.21 8.96 22.38; 0.73 7.16 22.38; 5.11 6.27 20.83; 2.63 9.85 20.83; 3.21 6.27 20.83; 0.73 9.85 20.83; 5.11 8.95 19.28; 2.63 7.17 19.28; 3.21 8.96 19.27; 0.73 7.16 19.27; 0.14 6.26 17.69; 2.63 9.86 17.69; 3.23 6.24 17.75; 0.75 9.88 17.75; 5.08 8.96 16.28; 2.59 7.15 16.28; 3.26 8.89 16.24; 0.78 7.23 16.24; 2.27 9.85 6.00; 1.03 8.06 7.20; 2.27 9.85 8.39; 1.02 0.90 9.63; 2.26 9.85 10.80; 1.02 0.93 12.07; 2.22 9.86 13.20; 0.96 0.89 14.52; 2.27 6.27 6.00; 1.03 4.48 7.20; 2.27 6.27 8.39; 1.03 8.06 9.59; 2.28 6.27 10.81; 1.04 8.04 12.01; 2.32 6.29 13.24; 0.96 7.90 14.36; 2.27 2.69 6.00; 1.03 0.90 7.20; 2.27 2.69 8.39; 1.03 4.47 9.60; 2.27 2.69 10.83; 1.02 4.47 11.99; 2.27 2.67 13.32; 1.01 4.63 14.30; 4.75 9.85 6.00; 3.51 8.06 7.20; 4.75 9.85 8.39; 3.51 0.90 9.60; 4.76 9.85 10.81; 3.51 0.91 11.99; 4.80 9.83 13.24; 3.50 0.74 14.30; 4.75 6.27 6.00; 3.51 4.48 7.20; 4.75 6.27 8.39; 3.51 8.06 9.59; 4.75 6.27 10.80; 3.52 8.08 12.01; 4.70 6.26 13.20; 3.45 8.21 14.36; 4.75 2.69 6.00; 3.51 0.90 7.20; 4.75 2.69 8.39; 3.51 4.47 9.63; 4.75 2.69 10.83; 3.51 4.45 12.07; 4.76 2.71 13.32; 3.44 4.48 14.52"}, "run_times": ["structure search with the learned potential PET-MAD and D3 (160 atoms): 318 s on 16 vCPUs (AMD EPYC).", "r²SCAN+rVV10 relaxation of the stack in our DFT code (160 atoms): 717 s on 32 vCPUs (AMD EPYC).", "r²SCAN+rVV10 gating of the stack with frozen ions in our DFT code (160 atoms): 1,152 s on 32 vCPUs (AMD EPYC).", "r²SCAN+rVV10 gating of the stack with relaxed ions in our DFT code (160 atoms): 1,287 s on 60 vCPUs (AMD EPYC).", "r²SCAN+rVV10 dielectric response of the bulk crystal in our DFT code (4 atoms): 18 s on 16 vCPUs (AMD EPYC)."]}